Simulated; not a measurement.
{"formula": "CaSnSiS4", "space_group": "P2_1/m", "property": "infrared spectrum", "method": {"name": "r²SCAN+rVV10, from the harmonic vibrations at Γ and the Born charges, with the response to a field in r²SCAN", "program": "dft", "known_error": "In our tests of r²SCAN on 200 measured infrared and Raman lines of 41 crystals, half of the frequencies were within 1.6% and nine in ten within 7%, soft ones worst, but no intensity was compared with a measurement."}, "notes": ["By symmetry, the optical modes are 13Ag + 8Bg, seen in Raman spectra alone; and 7Au + 11Bu, seen in infrared spectra alone.", "Only a few kinds of bond are examined in naming a mode's motion, so it may also stretch others.", "The lines are at their harmonic, transverse frequencies, and a negative one is imaginary. Stability away from Γ wasn't calculated. Intensities are areas, averaged over directions and for a mole of the formula as it's written. A relative one has the largest as 100, and is null where symmetry forbids the line. Brackets give the direction of the field that is absorbed. Only the main shares of the kinetic energy are given.", "The values leave out spin–orbit coupling.", "The remaining notes are on the crystal's structure and ground state.", "The gap in r²SCAN+rVV10 is typically 20 to 30% too narrow, by our tests."], "caution": "Some of these results are doubtful; see the notes after them.", "structure": {"cell": {"a": 6.584, "b": 6.489, "c": 7.875, "beta": 107.93}, "sites": [["Ca", "2e", 0.2401, 0.25, 0.068], ["Sn", "2e", 0.2404, 0.25, 0.5967], ["Si", "2e", 0.7642, 0.25, 0.1938], ["S", "2e", 0.5883, 0.25, 0.3727], ["S", "2e", 0.589, 0.25, 0.9178], ["S", "4f", 0.0176, 0.0027, 0.7567]], "relaxed_in": "r²SCAN+rVV10", "starting_structure": "a calculated one from the Alexandria database"}, "values": {"infrared_active_lines": 18, "strongest_line_cm-1": null, "as_calculated_for_the_unstable_structure": {"strongest_line_cm-1": 519, "its_intensity_km_per_mol": 866, "total_intensity_km_per_mol": 3894, "highest_polar_longitudinal_frequency_cm-1": 591, "lines": [{"frequency_cm-1": -72, "symmetry": "Au (∥ b)", "relative_intensity": 45, "raman_active": false, "kinetic_energy": "S 64%, Sn 28%"}, {"frequency_cm-1": -62, "symmetry": "Au (∥ b)", "relative_intensity": 3, "raman_active": false, "kinetic_energy": "S 44%, Ca 31%, Sn 25%"}, {"frequency_cm-1": -50, "symmetry": "Bg", "relative_intensity": null, "raman_active": true, "kinetic_energy": "Sn 53%, S 28%, Ca 19%"}, {"frequency_cm-1": 46, "symmetry": "Ag", "relative_intensity": null, "raman_active": true, "kinetic_energy": "Sn 90%", "motion": "stretches Sn–S"}, {"frequency_cm-1": 56, "symmetry": "Bg", "relative_intensity": null, "raman_active": true, "kinetic_energy": "Ca 38%, Sn 31%, S 28%"}, {"frequency_cm-1": 61, "symmetry": "Ag", "relative_intensity": null, "raman_active": true, "kinetic_energy": "Sn 78%, S 15%"}, {"frequency_cm-1": 64, "symmetry": "Bu (⊥ b)", "relative_intensity": 33, "raman_active": false, "kinetic_energy": "Sn 60%, S 28%", "motion": "stretches Sn–S"}, {"frequency_cm-1": 90, "symmetry": "Bg", "relative_intensity": null, "raman_active": true, "kinetic_energy": "S 76%", "motion": "shifts SiS₄ groups"}, {"frequency_cm-1": 110, "symmetry": "Bu (⊥ b)", "relative_intensity": 33, "raman_active": false, "kinetic_energy": "Sn 53%, S 35%"}, {"frequency_cm-1": 112, "symmetry": "Au (∥ b)", "relative_intensity": 3, "raman_active": false, "kinetic_energy": "S 59%, Ca 35%"}, {"frequency_cm-1": 115, "symmetry": "Ag", "relative_intensity": null, "raman_active": true, "kinetic_energy": "S 45%, Ca 27%, Si 19%"}, {"frequency_cm-1": 122, "symmetry": "Ag", "relative_intensity": null, "raman_active": true, "kinetic_energy": "S 56%, Ca 27%"}, {"frequency_cm-1": 129, "symmetry": "Bg", "relative_intensity": null, "raman_active": true, "kinetic_energy": "S 71%, Ca 19%"}, {"frequency_cm-1": 137, "symmetry": "Ag", "relative_intensity": null, "raman_active": true, "kinetic_energy": "S 71%, Si 20%", "motion": "shifts SiS₄ groups"}, {"frequency_cm-1": 138, "symmetry": "Bu (⊥ b)", "relative_intensity": 5, "raman_active": false, "kinetic_energy": "S 89%", "motion": "turns SiS₄ groups"}, {"frequency_cm-1": 154, "symmetry": "Au (∥ b)", "relative_intensity": 17, "raman_active": false, "kinetic_energy": "S 85%", "motion": "stretches Sn–S"}, {"frequency_cm-1": 162, "symmetry": "Bg", "relative_intensity": null, "raman_active": true, "kinetic_energy": "S 79%", "motion": "stretches Sn–S"}, {"frequency_cm-1": 180, "symmetry": "Au (∥ b)", "relative_intensity": 16, "raman_active": false, "kinetic_energy": "S 92%", "motion": "stretches Sn–S"}, {"frequency_cm-1": 183, "symmetry": "Ag", "relative_intensity": null, "raman_active": true, "kinetic_energy": "S 54%, Ca 38%"}, {"frequency_cm-1": 184, "symmetry": "Bu (⊥ b)", "relative_intensity": 36, "raman_active": false, "kinetic_energy": "Ca 79%, S 16%"}, {"frequency_cm-1": 190, "symmetry": "Ag", "relative_intensity": null, "raman_active": true, "kinetic_energy": "S 54%, Ca 45%"}, {"frequency_cm-1": 200, "symmetry": "Bg", "relative_intensity": null, "raman_active": true, "kinetic_energy": "S 96%", "motion": "bends SiS₄ groups"}, {"frequency_cm-1": 205, "symmetry": "Bu (⊥ b)", "relative_intensity": 6, "raman_active": false, "kinetic_energy": "Ca 46%, S 34%, Si 17%"}, {"frequency_cm-1": 211, "symmetry": "Au (∥ b)", "relative_intensity": 15, "raman_active": false, "kinetic_energy": "S 77%, Si 22%", "motion": "bends SiS₄ groups"}, {"frequency_cm-1": 224, "symmetry": "Bg", "relative_intensity": null, "raman_active": true, "kinetic_energy": "S 84%", "motion": "bends SiS₄ groups"}, {"frequency_cm-1": 233, "symmetry": "Bu (⊥ b)", "relative_intensity": 5, "raman_active": false, "kinetic_energy": "S 88%", "motion": "bends SiS₄ groups"}, {"frequency_cm-1": 242, "symmetry": "Ag", "relative_intensity": null, "raman_active": true, "kinetic_energy": "S 58%, Ca 40%"}, {"frequency_cm-1": 274, "symmetry": "Ag", "relative_intensity": null, "raman_active": true, "kinetic_energy": "S 85%", "motion": "bends SiS₄ groups"}, {"frequency_cm-1": 278, "symmetry": "Bu (⊥ b)", "relative_intensity": 14, "raman_active": false, "kinetic_energy": "S 73%, Ca 20%", "motion": "bends SiS₄ groups"}, {"frequency_cm-1": 291, "symmetry": "Ag", "relative_intensity": null, "raman_active": true, "kinetic_energy": "S 87%", "motion": "bends SiS₄ groups"}, {"frequency_cm-1": 301, "symmetry": "Bu (⊥ b)", "relative_intensity": 15, "raman_active": false, "kinetic_energy": "S 86%", "motion": "bends SiS₄ groups"}, {"frequency_cm-1": 402, "symmetry": "Ag", "relative_intensity": null, "raman_active": true, "kinetic_energy": "S 98%", "motion": "stretches Si–S symmetrically"}, {"frequency_cm-1": 404, "symmetry": "Bu (⊥ b)", "relative_intensity": 11, "raman_active": false, "kinetic_energy": "S 99%", "motion": "stretches Si–S symmetrically"}, {"frequency_cm-1": 494, "symmetry": "Au (∥ b)", "relative_intensity": 50, "raman_active": false, "kinetic_energy": "Si 62%, S 38%", "motion": "stretches Si–S antisymmetrically"}, {"frequency_cm-1": 497, "symmetry": "Bg", "relative_intensity": null, "raman_active": true, "kinetic_energy": "Si 62%, S 37%", "motion": "stretches Si–S antisymmetrically"}, {"frequency_cm-1": 514, "symmetry": "Ag", "relative_intensity": null, "raman_active": true, "kinetic_energy": "Si 64%, S 35%", "motion": "stretches Si–S antisymmetrically"}, {"frequency_cm-1": 519, "symmetry": "Bu (⊥ b)", "relative_intensity": 100, "raman_active": false, "kinetic_energy": "Si 63%, S 36%", "motion": "stretches Si–S antisymmetrically"}, {"frequency_cm-1": 566, "symmetry": "Ag", "relative_intensity": null, "raman_active": true, "kinetic_energy": "Si 64%, S 35%", "motion": "stretches Si–S antisymmetrically"}, {"frequency_cm-1": 569, "symmetry": "Bu (⊥ b)", "relative_intensity": 43, "raman_active": false, "kinetic_energy": "Si 65%, S 35%", "motion": "stretches Si–S antisymmetrically"}]}}, "ground_state": {"method": "r²SCAN+rVV10", "program": "dft", "energy_above_hull_meV_per_atom": 55, "magnetic_order": "none"}, "notes_on_the_results": {"notes": ["No line or strength counts as a value, since the structure is unstable.", "The Born charges, as means over directions and each element's atoms, are 2.60 for Ca, 3.87 for Sn, 2.75 for Si and −2.31 for S. A line's dipole needn't follow from the mean Born charges, since their principal values run from 2.80 to 4.45 for Sn, from 1.95 to 3.72 for Si and from −4.17 to −1.35 for S.", "An imaginary frequency means that in r²SCAN+rVV10 the crystal would distort along that vibration. Moving the atoms along the vibration at 72i cm⁻¹ would lower the space group to P2_1."]}, "run_times": {"this_property": ["r²SCAN+rVV10 finite-difference Γ-point phonons with their ground state (14 atoms, 60 k-points): 2.1 min on 16 vCPUs (Intel Xeon).", "r²SCAN DFPT permittivity and Born charges with their ground state (14 atoms, 60 k-points, further k-points of its own for the field's response): 25 s on 16 vCPUs (Intel Xeon).", "Together these used 41 vCPU-minutes."]}}